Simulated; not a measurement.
{"formula": "TaIrCuGa", "space_group": "F-43m", "property": "spin–orbit splittings at the band edges", "method": {"name": "r²SCAN with spin–orbit coupling", "program": "dft", "known_error": "In our tests on 11 semiconductors with no atom heavier than tellurium, r²SCAN's split-off energies were typically 5% under the measured ones (in Carrier and Wei, arXiv:cond-mat/0403409), while its gaps are usually too narrow, and its spin splittings have had only one test against measurement (Sakano et al., arXiv:1205.3005)."}, "notes": ["The bands, and so the gap, were made self-consistent with spin–orbit coupling, with no atom moved.", "Coordinates of k are in the reciprocal axes of the conventional cell.", "The remaining notes are on the crystal's structure and ground state.", "In an intermetallic compound, boride, carbide or silicide of a transition metal, the gap in r²SCAN can be too wide as well as too narrow."], "caution": "Some of these results are doubtful; see the notes after them.", "structure": {"cell": {"a": 6.154}, "sites": [["Ta", "4a", 0, 0, 0], ["Ir", "4c", 0.25, 0.25, 0.25], ["Cu", "4d", 0.75, 0.75, 0.75], ["Ga", "4b", 0.5, 0.5, 0.5]], "relaxed_in": "r²SCAN", "starting_structure": "a calculated one from the Open Quantum Materials Database"}, "values": {"r²SCAN_gap_without_the_coupling_eV": 0.55, "r²SCAN_gap_with_the_coupling_eV": 0.53, "valence_top_at": "near k = (0.53, 0.5, 0.46)", "conduction_bottom_at": "X", "valence_spin_splitting_meV": 25, "valence_spin_splitting_coefficient_α_eV_Å": 0.22, "conduction_spin_splitting_meV": 0, "conduction_spin_splitting_coefficient_α_eV_Å": "under 0.05"}, "ground_state": {"method": "r²SCAN", "program": "dft", "energy_above_hull_meV_per_atom": 78, "magnetic_order": "none"}, "notes_on_the_results": {"notes": ["r²SCAN's gap with the coupling, 0.53 eV, is well under HSE06's with spin–orbit coupling, 0.96, which can make the spin splittings many times too large.", "Without the coupling, neither edge is a threefold level that lies clear of the other bands, so no split-off energy is given.", "Spins at the valence edge: the next level's spin isn't opposed to the edge's. The edge and the nearest level with an opposed spin lie 25 meV apart. The edge lies 0.051 Å⁻¹ from L, where time reversal makes them meet, and 8.4 meV higher than the band there. Near L they part by 2αk, with a linear coefficient α of 0.22 eV Å along [1 1 1] and next to nothing across it. The edge was found in a direction in which α is under 0.05 eV Å. The two branches carry next to no spin.", "Spins at the conduction edge: the band's two branches lie within 1 meV of each other. Near X they have no splitting that is linear in k, or one with a coefficient under 0.05 eV Å. The fit gives about 0.040, which is too small to be resolved here."]}, "run_times": {"this_property": ["r²SCAN+SOC single point with band energies (4 atoms, 6×6×6 k-mesh, with a search for the band edges over many further k-points): 15 s on 4 vCPUs (AMD EPYC)."]}}